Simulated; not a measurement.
{"formula": "Y2Te2S", "space_group": "Ibam", "property": "spin–orbit splittings at the band edges", "method": {"name": "r²SCAN with spin–orbit coupling", "program": "dft", "known_error": "In our tests on 11 semiconductors with no atom heavier than tellurium, r²SCAN's split-off energies were typically 5% under the measured ones (in Carrier and Wei, arXiv:cond-mat/0403409), while its gaps are usually too narrow, and its spin splittings have had only one test against measurement (Sakano et al., arXiv:1205.3005)."}, "notes": ["The bands, and so the gap, were made self-consistent with spin–orbit coupling, with no atom moved.", "The crystal has an inversion, which with time reversal keeps every level twofold, so no band's spins are split.", "Coordinates of k are in the reciprocal axes of the conventional cell."], "caution": "The crystal's structure or ground state is in some doubt; see the notes after the results.", "values": {"r²SCAN_gap_without_the_coupling_eV": 0.26, "r²SCAN_gap_with_the_coupling_eV": 0.17, "valence_top_at": "Γ", "conduction_bottom_at": "zone-boundary point k = (0, 1, 0)", "valence_spin_splitting_meV": 0, "valence_spin_splitting_coefficient_α_eV_Å": 0, "conduction_spin_splitting_meV": 0, "conduction_spin_splitting_coefficient_α_eV_Å": 0}, "structure": {"cell": {"a": 7.928, "b": 11.557, "c": 6.384}, "sites": [["Y", "8j", 0.2335, 0.1002, 0], ["Te", "8j", 0.1274, 0.3524, 0], ["S", "4a", 0, 0, 0.25]], "relaxed_in": "r²SCAN+rVV10", "starting_structure": "a calculated one from the Alexandria database"}, "ground_state": {"method": "r²SCAN+rVV10", "program": "dft", "energy_above_hull_meV_per_atom": 60, "magnetic_order": "none"}, "notes_on_the_results": {"notes": ["Without the coupling, the valence edge at Γ has three levels within 1.05 eV. With it, the second pair of levels there lies 686 meV lower than the first, and the third 1.26 eV lower. The closest fit to one threefold level has a split-off energy of 592 meV. That doesn't count as a value, since levels so far apart may be unrelated, and fit by chance.", "Without the coupling, the conduction edge isn't a threefold level that lies clear of the other bands, so it gets no split-off energy.", "The remaining notes are on the crystal's structure and ground state.", "In r²SCAN+rVV10, a gap as narrow as this crystal's is often half the real one, or less."]}, "run_times": {"this_property": ["r²SCAN single point, 2 runs (10 atoms): 8 s (32 k-points) and 14 s (144 k-points) on 4 vCPUs (AMD EPYC).", "r²SCAN single point with band energies (10 atoms, 72 k-points, bands at 122 k-points): 11 s on 16 vCPUs (AMD EPYC).", "r²SCAN single point with band energies (10 atoms, 72 k-points, bands at 20 k-points): 13 s on 4 vCPUs (AMD EPYC).", "r²SCAN+SOC single point with band energies (10 atoms, 72 k-points, with a search for the band edges over many further k-points): 17 s on 16 vCPUs (AMD EPYC).", "Together these used 9.8 vCPU-minutes."]}}